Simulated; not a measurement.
{"formula": "MgS", "space_group": "P4_2/mnm", "property": "elastic stiffness", "method": {"name": "r²SCAN, from the stresses under strains of about 1% with the atoms relaxed, at 0 K", "program": "dft", "known_error": "In our tests of r²SCAN on semiconductors and insulators without moments, the bulk modulus was typically 6% from the measured one (167 crystals), and the shear modulus 4%, mostly too high (57)."}, "notes": ["The constants are the independent ones, in Voigt's notation, with x along a and y in the plane of a and b.", "The first three moduli are a polycrystal's, as Hill's means of Reuss's and Voigt's bounds, and they give the sound speeds and the Debye temperature. The hydrostatic bulk modulus is a single crystal's, in the limit of zero pressure. The minimum conductivity is Cahill's estimate of what vibrations alone would carry in the same solid fully disordered, at high temperature, and isn't the crystal's.", "An elastically stable crystal can still have unstable vibrations.", "The remaining notes are on the crystal's structure and ground state.", "The gap in r²SCAN is typically 20 to 30% too narrow, by our tests."], "caution": "Some of these results are doubtful; see the notes after them.", "structure": {"cell": {"a": 6.824, "c": 4.064}, "sites": [["Mg", "4f", 0.1731, 0.1731, 0], ["S", "4g", 0.1885, 0.8115, 0]], "relaxed_in": "r²SCAN", "starting_structure": "a calculated one from the Alexandria database"}, "values": {"bulk_modulus_GPa": 54.5, "shear_modulus_GPa": 12.4, "young_modulus_GPa": 34.5, "poisson_ratio": 0.39, "elastically_stable": true, "elastic_constants_GPa": {"C11": 56.1, "C12": 50.9, "C13": 47.8, "C33": 99.5, "C44": 17.9, "C66": 24.4}, "density_g_per_cm3": 1.98, "hydrostatic_bulk_modulus_GPa": 53.0, "bulk_modulus_bounds_GPa": [53.0, 56.1], "shear_modulus_bounds_GPa": [8.4, 16.4], "universal_anisotropy_index": 4.8, "bulk_over_shear_modulus": 4.4, "young_moduli_along_x_y_z_GPa": [9.6, 9.6, 56.8], "linear_compressibilities_along_x_y_z_per_TPa": [8.51, 8.51, 1.88], "longitudinal_sound_speed_km_per_s": 5.99, "transverse_sound_speed_km_per_s": 2.5, "mean_sound_speed_km_per_s": 2.83, "debye_temperature_K": 293, "minimum_lattice_thermal_conductivity_W_per_m_K": 0.74}, "measured": ["Measured on MgS (Fm-3m): bulk modulus 78.9 GPa (powder, high-pressure equation of state).", "Measured on MgS (Fm-3m): bulk modulus 78.9 GPa.", "Measured on MgS (cubic, Fm-3m): density 2.68 g/cm³ (298 K).", "Measured on MgS (cubic, Fm-3m): density 2.68 g/cm³ (theoretical density)."], "ground_state": {"method": "r²SCAN", "program": "dft", "energy_above_hull_meV_per_atom": 51, "magnetic_order": "none"}, "notes_on_the_results": {"notes": ["The crystal is so anisotropic that its polycrystal's shear modulus, and what follows from that, is only a rough guide.", "The remaining notes are on the crystal's structure and ground state.", "The crystal lies 51 meV per atom above another structure of this formula, a measured one (COD 9008672) in space group Fm-3m."]}, "run_times": {"this_property": ["r²SCAN relaxation in a fixed cell for the elastic constants, 5 runs (8 atoms, 90 k-points): from 6 s (1 step) to 17 s (4 steps) on 4 vCPUs (Intel Xeon), summing to 68 s."]}}